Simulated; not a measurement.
{"material": "amorphous W₅₀B₂₇Ta₁₅Si₈", "nominal_atomic_percent": {"B": 27.0, "Si": 8.0, "Ta": 15.0, "W": 50.0}, "how_its_cells_were_made": "The learned potential PET-MAD-S 1.6 cooled 6 melts of about 100 atoms (starting temperature 4500 K) at 120 K/ps, with its pressure corrected to DFT's, to 45% of their starting temperature, and then to 300 K in a few ps. VASP, in r²SCAN at one k-point, without spin, then relaxed each glass's atoms and volume at 0 K. So fast a quench leaves more disorder than a real glass has, and the composition may really crystallise or unmix.", "cell": "Number 4 of 6. One cell's values scatter about the glass's.", "atoms_in_the_cell": {"B": 27, "Si": 8, "Ta": 15, "W": 50}, "structure": {"method": "A learned potential's quench, relaxed in r²SCAN by VASP.", "cubic_cell_side_angstrom": 11.081, "positions_angstrom": {"B": [[2.24, 0.76, 10.94], [10.92, 6.38, 6.16], [9.17, 0.93, 6.26], [5.15, 0.31, 5.99], [5.49, 5.22, 2.86], [4.18, 10.22, 8.97], [4.95, 6.31, 7.06], [10.75, 1.22, 2.4], [2.16, 7.19, 9.43], [5.28, 7.28, 10.67], [3.7, 0.28, 10.17], [3.1, 3.99, 1.28], [10.42, 5.24, 0.55], [4.49, 4.45, 9.82], [7.79, 7.03, 1.39], [9.8, 4.48, 3.42], [9.09, 1.99, 10.68], [4.33, 4.81, 5.69], [7.76, 11.05, 8.52], [6.36, 0.39, 0.78], [10.73, 9.47, 6.79], [8.15, 3.72, 6.24], [4.87, 7.94, 6.32], [10.01, 5.42, 8.91], [7.4, 2.72, 2.58], [1.03, 7.41, 5.27], [9.07, 2.47, 6.94]], "Si": [[1.1, 10.8, 7.64], [5.63, 3.04, 8.71], [2.92, 2.24, 3.51], [8.22, 5.62, 8.03], [0.67, 8.91, 0.65], [8.29, 10.3, 4.2], [11.05, 2.02, 6.41], [3.61, 9.38, 1.83]], "Ta": [[8.7, 5.7, 5.1], [7.45, 8.12, 9.56], [1.58, 7.75, 2.96], [8.48, 0.75, 1.97], [8.9, 2.52, 4.41], [3.36, 4.99, 3.51], [2.05, 3.72, 5.9], [6.98, 1.56, 6.82], [6.91, 2.85, 0.26], [10.95, 0.47, 0.1], [2.3, 4.9, 10.37], [10.42, 9.71, 2.61], [2.15, 9.68, 9.77], [1.53, 2.2, 8.9], [9.95, 6.62, 2.3]], "W": [[9.75, 7.43, 7.67], [6.41, 3.8, 4.46], [0.54, 5.53, 4.29], [4.03, 8.35, 4.06], [5.83, 0.79, 9.62], [5.24, 9.49, 10.89], [5.57, 7.41, 1.92], [3.64, 4.46, 7.88], [7.62, 5.0, 2.4], [6.39, 1.1, 3.94], [2.02, 0.99, 5.59], [4.22, 0.7, 1.34], [1.16, 5.18, 1.71], [1.5, 2.45, 1.12], [3.86, 1.14, 7.77], [5.01, 3.03, 2.3], [8.09, 10.89, 10.63], [5.77, 6.47, 4.69], [0.52, 2.86, 3.76], [2.96, 6.67, 5.9], [3.56, 9.74, 6.66], [8.42, 5.57, 10.86], [1.66, 0.16, 2.69], [11.08, 6.95, 10.23], [6.3, 4.57, 6.87], [6.16, 9.52, 5.21], [4.95, 5.2, 0.65], [7.82, 7.85, 3.53], [1.51, 9.56, 5.08], [7.05, 7.47, 6.91], [6.29, 9.93, 2.44], [10.55, 0.19, 4.73], [9.7, 1.09, 8.61], [8.18, 3.32, 8.9], [4.02, 11.01, 4.01], [10.35, 9.46, 9.25], [1.15, 5.58, 8.05], [10.72, 3.65, 10.14], [8.63, 9.98, 6.76], [3.81, 2.59, 10.53], [9.73, 3.23, 1.54], [2.91, 7.41, 0.4], [1.33, 8.18, 7.53], [6.01, 9.96, 7.8], [9.04, 8.72, 0.56], [4.21, 7.8, 8.64], [4.48, 2.5, 5.55], [6.04, 5.74, 9.22], [10.31, 4.3, 6.95], [10.09, 8.2, 4.92]]}}, "density": {"method": "The volume that VASP's r²SCAN gave after the learned potential's quench.", "known_error": "Against 31 measured amorphous metals it was 3% high on average, and its root-mean-square error in a change was 9%.", "g_per_cm3": 15.2}, "resistivity": {"method": "Calculated by the Kubo–Greenwood formula, in r²SCAN without spin, by our plane-wave PAW DFT code, at 500 eV on a shifted 3×3×3 mesh. The formula's delta function is broadened to a half-width of 0.1 eV at 1/e of its height. The conductivity is averaged over the axes. The structure is VASP's relaxed one, with no thermal motion, so the temperature enters only by the Fermi function. Spin–orbit coupling, localisation beyond the cell, and a real sample's impurities, voids and surfaces are left out.", "known_error": "It narrowly missed our bar on 93 measured amorphous metals with under 40% of Mn, Fe and Co. It was about 10% low on average, and the root-mean-square error of the logarithm was 26% (32% among films), against 53% for one constant. By a split made afterwards, the 71 that are based on transition metals give 21% against 28%, with 83% of clearly different pairs in the right order, where our bar is 85%. All ten that measure over 300 µΩ cm came out at 0.4 to 0.7 of that. Only one of the 93 held nitrogen, and none was a boride or phosphide of an early transition metal.", "cautions": ["Some of these results are doubtful; see the notes after them."], "at_300_k_microohm_cm": 172.0, "at_other_broadenings_microohm_cm": {"0.05 eV": 210.0, "0.2 eV": 163.0, "0.4 eV": 156.0}, "notes_on_the_results": {"cautions": ["In this cell, the program found no broadening at which the conductivity is level at 300 K.", "Halving or doubling the broadening changes it by over a fifth, so it isn't converged.", "Among the checked alloys that were calculated at 100 to 200 µΩ cm, one constant did as well as this method (22%), so a small difference from another such alloy may not be real."]}}, "density_of_states": {"method": "Our sums over the same levels, in r²SCAN without spin, by our plane-wave PAW DFT code, each broadened by exp(−x²/s²) with s = 0.15 eV, and counting both spins.", "known_error": "It wasn't checked against measurements. A measured Sommerfeld coefficient is larger than the bare one, by the electrons' coupling to vibrations and spins.", "at_the_fermi_level_per_ev_and_atom": 0.44}, "run_times": ["r²SCAN ground state and Kubo–Greenwood sums in our DFT code (100 atoms): 140 s on 16 vCPUs (AMD EPYC)."]}